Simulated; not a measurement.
{"formula": "Rh4Sb3Te5", "space_group": "R3", "property": "orbital make-up of the electronic states", "method": {"name": "r²SCAN, with Löwdin's projections of the states", "program": "our DFT code", "known_error": "In our tests on 61 crystals, our DFT code and VASP agreed within 0.05 eV on a centre and 1 point on a share nine times in ten, but another choice of orbitals often changes a share by 10 to 60% of itself, and typically moves a centre by 0.1 eV, or by 0.3 for an early metal's d and 0.7 for a metal's p."}, "notes": ["Our DFT code projects the states on free atoms' orbitals, made orthogonal by Löwdin's method, and our own script averages over energy, so counts and shares are approximate.", "A shell's centre is the mean energy of the middle 80% of its filled states, over all its element's atoms, and its marks are the means around their 10% and 90% points. Its count includes its share of the bonds, so a formally empty shell has one too.", "Energies are from the Fermi level, and states are counted down to −12 eV, or −17 for Sb 5s, Sb 5p, Te 5s and Te 5p. A shell may have gaps between its marks, so its centre is a mean and needn't be a level. Weight in a distant band can pull a mark far out, and the centre too.", "Densities of states are of both spins, and are converged to about 5%, except beside narrow peaks and in dips. Those at the Fermi level are averaged over about 0.1 eV, so beside a steep edge they take in its tail.", "The rest of the states lies in shells that aren't named, such as most elements' outer s, or in no orbital, as between the atoms. Most metals' empty p shells aren't projected on, so their neighbours' counts and shares take in part of that weight.", "These states are calculated without spin–orbit coupling, which would split Sb 5p and Te 5p."], "structure": {"cell": {"a": 9.132, "c": 11.203}, "sites": [["Rh", "3a", 0, 0, 0], ["Rh", "9b", 0.0015, 0.4981, 0.9975], ["Sb", "9b", 0.0031, 0.2496, 0.122], ["Te", "3a", 0, 0, 0.3685], ["Te", "3a", 0, 0, 0.6275], ["Te", "9b", 0.0846, 0.6683, 0.5405]], "relaxed_in": "r²SCAN", "starting_structure": "a calculated one, made by putting other elements into a structure from the Materials Project or the Crystallography Open Database and relaxing it with the learned potential PET-OMat"}, "values": {"filled_shells": {"Rh 4d": {"electrons_per_atom": 8.3, "centre_eV": -3.18, "lower_mark_eV": -5.3, "upper_mark_eV": -1.9}, "Sb 5s": {"electrons_per_atom": 1.7, "centre_eV": -9.78, "lower_mark_eV": -11.8, "upper_mark_eV": -5.4}, "Sb 5p": {"electrons_per_atom": 3.2, "centre_eV": -3.72, "lower_mark_eV": -7.3, "upper_mark_eV": -1.4}, "Te 5s": {"electrons_per_atom": 1.8, "centre_eV": -12.4, "lower_mark_eV": -13.8, "upper_mark_eV": -7.5}, "Te 5p": {"electrons_per_atom": 4.0, "centre_eV": -4.25, "lower_mark_eV": -6.9, "upper_mark_eV": -1.6}}, "states_at_the_fermi_level_per_eV_per_atom": 0.38, "mean_states_per_eV_per_atom_in_ranges_from_the_fermi_level": {"−1.5 to 0 eV": 0.26, "−0.3 to 0 eV": 0.24, "0 to 0.3 eV": 0.56, "0 to 1.5 eV": 0.52}, "shares_at_the_fermi_level_percent": {"Rh 4d": 43, "Te 5p": 30, "Sb 5p": 13, "Te 5s": 6, "Sb 5s": 4, "the rest": 4}, "states_at_the_fermi_level_per_eV_per_atom_of_its_element": {"Rh 4d": 0.49, "Sb 5s": 0.064, "Sb 5p": 0.19, "Te 5s": 0.057, "Te 5p": 0.27}}, "ground_state": {"method": "r²SCAN", "program": "our DFT code", "energy_above_hull_meV_per_atom": 15, "magnetic_order": "none"}, "notes_on_the_results": {"notes": ["Within 1.5 eV of the Fermi level the density of states, per eV and atom and averaged over about 0.1 eV, is highest (0.96) at the lower end of that range. Unaveraged, it is under 0.002, as in a gap or a very light band, from about −0.84 to −0.54 eV."]}, "run_times": {"this_property": ["Our DFT code, r²SCAN single point with density of states (12 atoms, 6×6×6 k-mesh, 10×10×10 k-mesh for the density of states): 65 s on 16 vCPUs (AMD EPYC)."]}}